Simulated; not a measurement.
{"formula": "NaInGe2O6", "space_group": "C2/c", "property": "quasiparticle band gap", "method": {"name": "G₀W₀ from r²SCAN, without phonons or spin–orbit coupling, but for the values that name the coupling", "program": "dft", "known_error": "In our tests on 25 oxides such as SnO₂, CaO and LaAlO₃, G₀W₀ from r²SCAN missed 12 measured band gaps by 0.4 eV on average, either way, and lay 0.3 above 13 edges of absorption."}, "notes": ["For the gap with spin–orbit coupling, each band edge is moved as the coupling moves it in r²SCAN.", "Excitons absorb light below this gap: by some tens of meV in a covalent semiconductor, by up to several tenths of an eV in an oxide, and by 1 to 4 eV where molecular ions or separate groups, such as NO₂⁻ or VO₄³⁻, hold them.", "The DFT code gives the quasiparticle levels, and our own scripts extrapolate them in plane waves and k-points and interpolate them onto a denser mesh of k-points.", "Coordinates of k are in the reciprocal axes of the conventional cell."], "structure": {"cell": {"a": 10.258, "b": 9.156, "c": 5.605, "beta": 107.2}, "sites": [["Na", "4e", 0, 0.1956, 0.25], ["In", "4e", 0, 0.6006, 0.25], ["Ge", "8f", 0.2089, 0.091, 0.7539], ["O", "8f", 0.1124, 0.4169, 0.1435], ["O", "8f", 0.1403, 0.0206, 0.9856], ["O", "8f", 0.1426, 0.2613, 0.6645]], "relaxed_in": "r²SCAN", "starting_structure": "a measured one from the Crystallography Open Database"}, "values": {"band_gap_eV": 5.31, "gap_type": "indirect", "valence_top_at": "zone-boundary point k = (1, 0, 0)", "conduction_bottom_at": "Γ", "least_direct_gap_eV": 5.53, "least_direct_gap_at": "Γ", "numerical_error_eV": 0.07, "quasiparticle_weight_at_valence_top": 0.78, "quasiparticle_weight_at_conduction_bottom": 0.84, "gap_between_the_same_states_in_r²SCAN_eV": 3.28, "gap_between_the_same_states_with_bare_exchange_eV": 12.8, "band_gap_with_spin_orbit_eV": 5.31, "least_direct_gap_with_spin_orbit_eV": 5.54}, "ground_state": {"method": "r²SCAN", "program": "dft", "energy_above_hull_meV_per_atom": 0, "band_gap_eV": 3.28, "magnetic_order": "none"}, "notes_on_the_results": {"notes": ["On 24 k-points, with the screening and the empty bands cut off at 100 eV, G₀W₀'s gap is an unconverged 4.95 eV. Extrapolating the mesh, from 12 and 24 points, changes that by −0.01 eV. Extrapolating the basis, by runs with harder PAW files and cutoffs of up to 260 eV on a coarser mesh, and by a remainder that is fitted to higher cutoffs in small cells, changes it by +0.36 eV. The numerical error is about ±0.07 eV, mostly from the basis.", "Spin–orbit coupling changes r²SCAN's gap by under 0.02 eV."]}, "run_times": {"this_property": ["G₀W₀@r²SCAN quasiparticle energies with their ground state, 4 runs (20 atoms): from 13 s (2 k-points, 657 bands, 100 eV screening cutoff) to 81 s (2 k-points, 1,304 bands, 165 eV screening cutoff) on 4 vCPUs (Intel Xeon), summing to 2.9 min.", "G₀W₀@r²SCAN quasiparticle energies with their ground state, 2 runs (20 atoms): 32 s (24 k-points, 657 bands, 100 eV screening cutoff) and 1.7 min (2 k-points, 2,488 bands, 260 eV screening cutoff) on 16 vCPUs (Intel Xeon).", "r²SCAN single point with band energies (20 atoms, 36 k-points, bands at 9 k-points): 15 s on 4 vCPUs (Intel Xeon).", "r²SCAN+SOC single point with band energies (20 atoms, 36 k-points, with a search for the band edges over many further k-points): 21 s on 16 vCPUs (Intel Xeon).", "Together these used 54 vCPU-minutes."]}}